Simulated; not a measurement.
{"material": "amorphous Si₆₀Sr₄₀ oxide", "nominal_atomic_percent": {"O": 61.54, "Si": 23.08, "Sr": 15.38}, "how_its_cells_were_made": "The learned potential PET-MAD-S 1.6 cooled 6 melts of about 100 atoms (starting temperature 3800 to 4400 K) at 83 to 97 K/ps, with its pressure corrected to DFT's, to 45% of their starting temperature, and then to 300 K in a few ps. VASP, in r²SCAN+rVV10 without spin, then relaxed each glass's atoms and volume at 0 K. Springs kept the hot anions from pairing. So fast a quench leaves more disorder than a real glass has, and the composition may really crystallise or unmix.", "cells": 6, "density": {"method": "The volume that VASP's r²SCAN+rVV10 gave after the learned potential's quench.", "known_error": "It was 4% from the measured density (root mean square) in 45 oxide glasses and dense films.", "g_per_cm3": 3.4}, "thermal_conductivity": {"method": "Calculated by the harmonic theory of Allen and Feldman, in r²SCAN+rVV10 without spin, by our plane-wave PAW DFT code. That relaxed each cell's atoms again at its volume, to 0.003 eV/Å, and found its force constants by perturbation theory, at 500 eV and Γ. They were interpolated to 4×4×4 wavevectors, with the long-ranged forces of the Born charges. A mode's diffusivity sums its couplings to the others by the heat flux, and we gave that sum's delta function a Gaussian's standard deviation of 1.2 to 1.3 meV, which is four spacings of the lower half of the modes. The modes have Bose–Einstein statistics, and the structure is frozen at every temperature. Anharmonicity, the long free paths of sound waves, any electrons' heat and a film's interfaces are left out.", "known_error": "It usually reads low, and it failed its check on films. For about 55 bulk oxide glasses at room temperature, it gave a median 0.8 of the measured value, and 0.65 to 1.1 for eight in ten. About a quarter of those were measured as diffusivities, which we multiplied by our own heat capacities. For 19 oxide and nitride films the median was 0.8 too, but that range was 0.5 to 1.6, and it predicted the changes between one laboratory's films no better than assuming none. In–Zn and In–Ga–Zn oxides read 0.45 to 0.75, and no oxide of Hf or Zr could be checked. Other temperatures are nearly unchecked, and the cold values can be much lower still, as Si₃N₄'s was at 100 K.", "numerical_tests": "In tests on three to fourteen oxide cells each, other k-points, a higher cutoff or HSE06 moved the value at 300 K by under 2%. Twice the atoms moved Al₂O₃'s by 2%, and SiO₂'s by −1 ± 8%. VASP's force constants, with our own sum, agreed within 3% in two cells.", "cautions": ["Some of these results are doubtful; see the notes after them."], "at_300_k_w_per_m_k": 0.613, "its_standard_error_over_the_cells": 0.01, "by_cell_at_300_k_w_per_m_k": {"1": 0.58, "2": 0.654, "3": 0.609, "4": 0.617, "5": 0.609, "6": 0.607}, "thermal_diffusivity_at_300_k_mm2_per_s": 0.319, "by_temperature_w_per_m_k": {"100 K": 0.371, "150 K": 0.469, "200 K": 0.533, "250 K": 0.578, "300 K": 0.613, "400 K": 0.66, "500 K": 0.69, "600 K": 0.71}, "notes_on_the_results": {"cautions": ["In cell 3, some interpolated modes away from Γ are imaginary, and are left out."]}}, "minimum_thermal_conductivity": {"method": "Cahill and Pohl's formula, for comparison, with the speeds of sound from Voigt's averages of VASP's r²SCAN+rVV10 elastic constants. For those a learned potential proposed how the ions follow a strain.", "known_error": "For about 75 oxides and nitrides, the value at 300 K was a median 1.0 times the measured one, and 0.7 to 1.6 for eight in ten. Such cells' Young's moduli average about a fifth under the measured ones, so the speeds are probably a tenth low.", "longitudinal_and_transverse_speeds_km_per_s": [4.99, 2.72], "at_300_k_w_per_m_k": 0.88, "at_high_temperature_w_per_m_k": 0.97}, "thermodynamics": {"method": "Our harmonic sums over the same r²SCAN+rVV10 modes of our DFT code, at constant volume.", "known_error": "They weren't checked against measurements. They leave out anharmonicity, expansion, the glass transition and the configurational entropy.", "heat_capacity_j_per_g_k": {"100 K": 0.25, "150 K": 0.358, "200 K": 0.442, "250 K": 0.509, "300 K": 0.564, "400 K": 0.643, "500 K": 0.696, "600 K": 0.731}, "vibrational_entropy_at_300_k_j_per_k_and_mole_of_atoms": 18.6, "zero_point_energy_mev_per_atom": 85.9}, "vibrations": {"method": "Our sums over the same harmonic r²SCAN+rVV10 modes and Allen–Feldman diffusivities of our DFT code, with the cells pooled. A participation ratio is 1 where all atoms share a mode's energy equally.", "known_error": "They weren't checked against measurements. In four cells of various glasses, VASP's wavenumbers agreed within about 5 cm⁻¹ (root mean square). So small a cell describes the lowest band poorly, and overstates a localised mode's participation ratio.", "columns": ["per cent of the modes", "their mean diffusivity in mm²/s", "per cent of the conductivity at 300 K", "their mean participation ratio at Γ", "per cent of the infrared intensity at Γ, by the Born charges of every cell"], "by_wavenumber_per_cm": {"0 to 100": [10.2, 0.611, 28.8, 0.24, 1.1], "100 to 200": [18.0, 0.422, 33.9, 0.34, 5.0], "200 to 300": [13.1, 0.246, 13.4, 0.4, 4.3], "300 to 400": [11.4, 0.197, 8.3, 0.35, 4.4], "400 to 500": [11.6, 0.23, 8.5, 0.4, 11.5], "500 to 600": [5.9, 0.144, 2.4, 0.3, 3.5], "600 to 700": [3.9, 0.131, 1.1, 0.23, 3.1], "700 to 800": [4.6, 0.11, 0.9, 0.19, 5.4], "800 to 900": [3.0, 0.049, 0.2, 0.08, 8.2], "900 to 1000": [7.0, 0.12, 0.9, 0.14, 24.4], "1000 to 1100": [8.3, 0.187, 1.2, 0.19, 22.1], "1100 to 1200": [2.7, 0.198, 0.3, 0.09, 6.3], "1200 to 1300": [0.1, 0.143, 0.0, 0.02, 0.7]}}, "dielectric_response": {"method": "Perturbation theory in r²SCAN+rVV10 by our DFT code, on a shifted 2×2×2 mesh, with the ions' part from the harmonic modes at Γ. One soft mode can dominate that part in a cell, so these are medians over every cell.", "known_error": "These weren't themselves checked against measurements. In 356 oxide cells both constants were a median 2% above those of a method in VASP, whose static constant erred by about 25% against measured oxides. That one was 1.6 to 1.8 times too high for five of nine films with much La or Zr, and only 0.4 to 0.6 of the four highest measured constants, those of Nb₂O₅, SrTa₂O₆, LaLuO₃ and a bismuth borate.", "electronic_dielectric_constant": 2.62, "static_dielectric_constant": 8.77, "mean_born_charges_e": {"O": -1.75, "Si": 3.05, "Sr": 2.43}}, "run_times": ["r²SCAN+rVV10 relaxation, perturbation theory with a field and Allen–Feldman sums in our DFT code, 6 runs (99 to 101 atoms): 377 to 546 s each on 16 vCPUs (AMD EPYC)."]}